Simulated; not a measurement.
{"formula": "Eu2SI", "space_group": "R-3m", "property": "relaxed structure and formation energy", "method": {"name": "r²SCAN+rVV10", "program": "our DFT code"}, "notes": ["A learned potential took the relaxation's first steps, and DFT finished it. No distortion of lower symmetry was looked for, except any that an order of spins or orbitals brings, so the crystal may be unstable against one.", "The values with spin–orbit coupling rest on a further run, with no atom moved and the spins started along c. All the others leave it out. In our tests on six compounds, our DFT code and VASP differed by 0.01 eV per atom on average in the coupling's effect on the formation energy.", "The hull is built from a list of measured and predicted phases of these elements, in the same method. Most of those were relaxed by a learned potential and then loosely by DFT, which in a few left the potential's cell as it was.", "The states at the Fermi level are averaged over about 0.1 eV.", "Our list of phases has no other structure of this formula, so none was compared.", "r²SCAN puts Eu's filled 4f levels too high, which narrows the gap of a compound of divalent Eu or closes it, and its volume can be 5% too small."], "caution": "Some of these results are doubtful; see the notes after them.", "structure": {"cell": {"a": 4.25, "c": 22.321}, "sites": [["Eu", "6c", 0, 0, 0.2667], ["S", "3a", 0, 0, 0], ["I", "3b", 0, 0, 0.5]], "relaxed_in": "r²SCAN+rVV10", "before_relaxation": {"source": "a calculated one from the Alexandria database", "space_group": "R-3m", "cell": {"a": 4.275, "c": 22.839}, "sites": [["Eu", "6c", 0, 0, 0.2677], ["S", "3a", 0, 0, 0], ["I", "3b", 0, 0, 0.5]]}}, "values": {"formation_energy_eV_per_atom": -1.951, "energy_above_hull_meV_per_atom": 16, "cohesive_energy_eV_per_atom": 4.28, "band_gap_eV": 0.0, "states_at_fermi_level_per_eV_per_atom": 0.33, "unenhanced_sommerfeld_coefficient_mJ_per_K2_per_mol_of_atoms": 0.79, "density_g_per_cm3": 6.61, "volume_Å3_per_atom": 29.09, "magnetic_order": "antiferromagnetic", "kind_of_order_is_decided_in_this_method": false, "net_moment_μB_per_formula_unit": 0.0, "formation_energy_with_spin_orbit_eV_per_atom": -1.941, "band_gap_with_spin_orbit_eV": 0.0, "states_at_fermi_level_with_spin_orbit_per_eV_per_atom": 0.35, "dimensions_of_bonding": 3, "is_polar": false, "nearest_neighbours_Å": {"Eu–S": 2.87, "Eu–I": 3.32}, "neighbours": {"Eu": "3 S at 2.87 Å, 3 I at 3.32 Å and 3 Eu at 3.86 Å [EuS₃I₃ octahedron, angles 80 to 96°]", "S": "6 Eu at 2.87 Å", "I": "6 Eu at 3.32 Å"}, "lowest_mixture_of_other_formulas": [{"formula": "EuI", "space_group": "P-6m2", "share_of_atoms": 0.5, "formation_energy_eV_per_atom": -1.441, "structure_is_by_analogy": true}, {"formula": "EuS", "space_group": "Fm-3m", "share_of_atoms": 0.5, "formation_energy_eV_per_atom": -2.493, "structure_is_from": "the Materials Project"}], "energy_above_that_mixture_meV_per_atom": 16}, "notes_on_the_results": {"notes": ["Through its 3 S and 3 I, Eu shares edges with 12 Eu, and corners with 6 Eu (Eu–S/I–Eu 180°).", "The formation energy is relative to distorted bcc Eu (antiferromagnetic in r²SCAN+rVV10), orthorhombic S₈ and solid I₂.", "The relaxed crystal is itself among the listed phases, one from Alexandria.", "The magnetic order is undecided, since the lowest states are too close to rank with confidence.", "r²SCAN+rVV10 can choose the wrong magnetic order in a metal."], "on_the_method": {"known_error": "On compounds with a large volume per atom in our tests, it missed measured formation enthalpies by 0.06 eV per atom and volumes by 1.7% on average. Its competing phases and elements may have used any of our builds. Put on one zero, their energies agreed within 0.13 meV per atom in nine of ten, but about one magnetic run in fifty ended in another state."}}, "run_times": {"relaxation_and_ground_state": ["The learned potential PET-OMat, first guess at the structure, which DFT may not use (4 atoms): 10 s on 4 vCPUs (AMD EPYC).", "Our DFT code, r²SCAN+rVV10 single point, 7 runs (spin-polarised): from 11 s (4 atoms, 100 k-points) to 22 s (4 atoms, 800 k-points, light settings) on 4 vCPUs (Intel Xeon), summing to 1.9 min.", "Our DFT code, r²SCAN+rVV10 single point, 6 runs (spin-polarised): from 7 s (8 atoms, 196 k-points, light settings) to 41 s (16 atoms, 200 k-points, light settings) on 16 vCPUs, summing to 98 s.", "Our DFT code, r²SCAN+rVV10 relaxation, 3 runs (spin-polarised): from 12 s (4 atoms, 392 k-points, 4 steps) to 51 s (8 atoms, 1,024 k-points, 4 steps) on 16 vCPUs (Intel Xeon), summing to 90 s.", "Our DFT code, r²SCAN+rVV10 single point with band energies (8 atoms, 1,024 k-points, bands at 111 k-points, spin-polarised): 58 s on 16 vCPUs (Intel Xeon).", "Our DFT code, r²SCAN+rVV10 single point with density of states (8 atoms, 100 k-points, 800-point k-mesh for the density of states, spin-polarised): 14 s on 16 vCPUs (Intel Xeon).", "Our DFT code, r²SCAN+rVV10+SOC single point with density of states (8 atoms, 100 k-points, 800-point k-mesh for the density of states): 26 s on 16 vCPUs (AMD EPYC).", "Together these used 85 vCPU-minutes."]}}